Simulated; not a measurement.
{"formula": "TiRh", "space_group": "P4/mmm", "property": "core-level shift in X-ray photoemission", "of": {"line": "Ti 2p", "reference": "titanium, in space group 194"}, "method": {"name": "r²SCAN without spin–orbit coupling, with a core electron lifted to the Fermi level on one atom in a supercell of 32 atoms, and the valence electrons relaxed (ΔSCF), with collinear spins in the supercells of both the crystal and the reference. Our own script subtracts the reference crystal's result", "program": "VASP 6.6.1", "known_error": "Our only tests on magnets were ten lines of Fe, Co, Ni, NiO, Co₃Sn₂S₂, CuBi₂O₄ and VN (to which r²SCAN gives moments), of which divalent Cu's lay 1.5 eV below the measured one, and the others from 0.7 below to 0.4 above, while in ionic oxides without moments most lines were about 1 eV too high. Those tests allowed no spin in the references, or in crystals without moments."}, "notes": ["A positive shift is a higher binding energy than the reference's. The initial-state part is from the level's depth in the ground state, and the screening part is positive where the hole is screened less well than in the reference. Satellites, vibrations and surfaces are left out.", "The reference was calculated at its measured structure.", "The remaining notes are on the crystal's structure and ground state.", "A real form can lie above another if it is made at high pressure or temperature. DFT can also misrank two forms, as r²SCAN puts rutile above anatase, and hcp Co above bcc."], "caution": "The crystal's structure or ground state is in some doubt; see the notes after the results.", "values": {"binding_energy_from_the_fermi_level_eV": 454.14, "binding_energy_shift_eV": 0.34, "initial_state_part_eV": 0.63, "screening_part_eV": -0.28, "counted_from": "the Fermi level", "reference_counted_from": "the Fermi level"}, "structure": {"cell": {"a": 2.945, "c": 3.395}, "sites": [["Ti", "1a", 0, 0, 0], ["Rh", "1d", 0.5, 0.5, 0.5]], "relaxed_in": "r²SCAN", "starting_structure": "a calculated one from the Materials Project"}, "ground_state": {"method": "r²SCAN", "program": "our DFT code", "energy_above_hull_meV_per_atom": 24, "magnetic_order": "antiferromagnetic", "kind_of_order_is_decided_in_this_method": false}, "notes_on_the_results": {"notes": ["The spins were started in the crystal's antiferromagnetic order. The hole changes its atom's valence moment from 0.3 to 2.0 μB. A real line then has satellites, and this is the energy of its best screened part.", "In the reference, the hole changes its atom's moment from 0.0 to 2.2 μB, which is part of the screening there.", "The level's depth is from the crystal's own cell, and the screening part from two runs of the supercell with the same settings, with the hole and without. There the hole's atom is a species of its own, and the others may have softer PAW files. In the reference, the hole's atom was started with 2 μB, which lasts only with the hole, and the energy with the hole was minimised directly, since mixing can lose that moment. A moment can lower a hole's energy by tenths of an eV, so this shift shouldn't be set beside one that was calculated without spin. No other start or filling of the orbitals was tried. With the hole, the reference's other atoms take moments of up to 0.4 μB, so its energy may depend somewhat on the supercell's size.", "The remaining notes are on the crystal's structure and ground state.", "The crystal lies 24 meV per atom above another structure of this formula, one built by analogy with a form of ZrRh, in space group Cmcm.", "The magnetic order is undecided, since the lowest states are too close to rank with confidence. DFT often gives a metal weak moments that the real one lacks, so this one's may not be real."]}, "run_times": {"this_property": ["VASP, r²SCAN ground state with its core levels, 2 runs: 37 s (2 atoms, 6,776 k-points) and 4.0 min (4 atoms, 3,584 k-points, spin-polarised) on 16 vCPUs (AMD EPYC).", "VASP, r²SCAN ΔSCF core-level binding energy from a ground state and a core-hole run, 2 runs (spin-polarised): 47 min (36 atoms, 4×4×4 k-mesh) and 2.2 h (32 atoms, 75 k-points) on 16 vCPUs (AMD EPYC).", "Together these used 48 vCPU-hours.", "Its runs, timed or not, include those on its reference."]}}